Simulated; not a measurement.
{"material": "amorphous SiO₂/largely crystalline HfO₂ with an oxide layer of 50% Ga and 50% Li", "family": "dipole layers between amorphous silica and largely crystalline hafnia", "design": {"dopant": "Li", "codopant": "Ga", "share": 50}, "added_cations_1e14_per_cm2": {"Ga": 3.63, "Li": 3.63}, "method": "Learned potentials made this structure. NEP89 quenched the two films, and PET-MAD relaxed them, and then, with every mass set to 25 u, melted the middle of the stack at 5000 K, held it at 3200 K for 4.5 ps, cooled it to 1400 K in 9 ps and then to 100 K, and relaxed it. r²SCAN at 500 eV (PAW, Γ point, dipole correction) then relaxed it for up to 12 steps, towards 0.12 eV/Å. Atoms tagged 0 stayed where the potentials put them, and those tagged 2 moved as one body. The undoped stacks' and crystalline oxides' values were calculated beforehand in the DFT code, with the same PAW files. A threshold shift is the vacuum step of a blank, which is the same stack with a layer of HfO₂, less this stack's.", "check_against_measurements": "This method missed its check: for six elements, differences between mean shifts were 0.32 V off, where 0.25 was allowed and predicting no change gives 0.44. That supports a large change's direction, and not its size. The other quantities are unchecked. No measured shift was compared for Ga. No measured shift was compared for Li.", "limits": "There is no silicon channel, gate metal or fixed charge, and the layer was put at the interface by hand. The potentials have no explicit long-range electrostatics. PET-MAD's energies favour large dipoles more than r²SCAN's do, so it probably exaggerates differences between layers. The slab's free faces can set its gap. The melt's height is fixed by an assumed volume for each oxide, which the added thickness mostly repeats.", "note": "This is one small glass. Its step scatters from glass to glass by 0.6 to 1.2 V, depending on the layer, so only the mean of many is a prediction. A state's shares are as the DFT code divides it among the atoms, and another division would give other shares.", "zero_of_the_shifts": "The blank only adds HfO₂ to HfO₂, which should shift nothing, yet its vacuum step lies 0.26 ± 0.05 V from that of the stack with no layer, for an unknown cause. So the zero of these shifts is unsure by about that much, and those from the blank were mostly more negative than the measured ones.", "threshold_shift_of_all_cells_V": {"mean": -0.603, "standard_error": 0.082, "cells": 127, "mean_from_the_stack_with_no_layer": -0.336}, "r2SCAN": {"vacuum_step_hafnia_less_silica_eV": -2.248, "slab_gap_eV": 3.713, "highest_filled_state_shares": {"O": 0.95, "Si": 0.03, "Hf": 0.0, "Li": 0.0, "Ga": 0.01}, "lowest_empty_state_shares": {"O": 0.4, "Si": 0.0, "Hf": 0.6, "Li": 0.0, "Ga": 0.0}, "threshold_shift_V": 0.394, "largest_force_left_eV_per_angstrom": 0.047, "dopants": {"Ga": {"effective_coordination_number": 3.83, "oxygen_bond_angstrom": 1.853, "share_of_its_oxygens_on_Si": 0.64, "share_of_its_oxygens_on_Hf": 0.36}, "Li": {"effective_coordination_number": 3.07, "oxygen_bond_angstrom": 1.968, "share_of_its_oxygens_on_Si": 0.38, "share_of_its_oxygens_on_Hf": 0.77}}, "Si_O_Si_bridges": 41, "oxygens_on_one_Si": 14, "O_O_bonds": 0}, "structure_from_the_learned_potentials": {"cell_angstrom": [10.5, 10.5, 28.0], "elements": "O O O O O O O O O O Si O O Si O Si O Si Si Si O O Si O Si Si O O O O O O O O O Si Si Si Si O O O O Si Si Si Si O O O O O O Si O Si Si Si O Si Si O O O Si O O O O O O O Hf O O Hf O O O Hf Hf O Hf O Hf Hf Hf Hf O Hf O O Hf O O O Hf Hf Hf O O O O O O O O O O O O Hf Hf O Hf Hf O O O Hf O O Hf O O O O O Hf O O O O O O Hf O O Hf O O O O Hf O Li O O O Ga Li O O O Li Li Ga Ga Ga O", "tags": "0000001010011001100101110011100000010111111100110101001010111010101111111112112222111122112121221122222111122212112212111111212121221221221122221111111111111111", "positions_angstrom": [[5.554, 1.892, 6.236], [6.562, 4.452, 5.728], [10.26, 9.547, 7.674], [0.335, 1.472, 8.792], [4.855, 10.169, 7.601], [3.696, 0.195, 5.26], [10.231, 6.404, 13.303], [0.95, 10.071, 5.347], [3.369, 0.528, 14.078], [6.982, 8.707, 7.702], [5.445, 3.518, 6.53], [1.232, 8.61, 12.457], [4.568, 1.007, 11.471], [2.313, 3.588, 6.164], [0.058, 5.784, 7.939], [3.606, 7.028, 9.682], [6.93, 3.851, 12.304], [0.138, 5.9, 6.325], [1.889, 1.726, 8.396], [4.408, 7.944, 12.472], [4.656, 7.613, 8.506], [2.078, 7.021, 9.094], [3.131, 9.586, 14.746], [7.879, 3.671, 9.735], [2.177, 0.62, 5.72], [10.296, 10.442, 9.002], [8.937, 2.124, 11.575], [1.874, 0.701, 11.846], [7.147, 0.37, 11.755], [8.821, 9.131, 5.643], [3.919, 3.954, 6.072], [5.776, 3.847, 8.12], [0.394, 7.495, 5.975], [2.238, 0.575, 7.328], [6.264, 9.827, 5.46], [5.684, 10.318, 11.38], [7.304, 8.705, 6.088], [3.072, 1.591, 11.2], [0.772, 6.059, 9.388], [1.643, 9.476, 15.404], [8.847, 0.126, 9.731], [6.325, 5.682, 10.059], [3.682, 7.994, 11.002], [2.598, 4.733, 11.18], [7.601, 5.665, 6.17], [6.919, 4.729, 8.924], [8.672, 0.561, 11.293], [5.403, 9.21, 12.515], [7.612, 5.646, 7.793], [2.213, 5.486, 12.582], [9.173, 5.46, 5.724], [9.833, 10.335, 12.164], [2.057, 3.175, 7.711], [10.387, 9.056, 6.131], [0.777, 9.691, 10.051], [5.102, 0.3, 6.116], [8.259, 3.537, 11.309], [5.566, 8.991, 8.466], [1.34, 4.698, 10.126], [0.848, 9.911, 11.665], [6.267, 5.843, 15.791], [7.103, 7.134, 5.633], [3.372, 8.266, 13.727], [1.957, 2.213, 5.298], [9.475, 6.208, 11.879], [1.336, 4.87, 5.814], [5.77, 9.606, 9.936], [8.009, 6.826, 11.986], [3.753, 5.504, 10.315], [10.264, 6.7, 10.506], [2.918, 1.604, 9.604], [5.092, 6.527, 12.71], [4.896, 3.07, 17.397], [6.624, 1.901, 17.278], [8.355, 6.94, 19.116], [1.381, 7.251, 21.208], [6.294, 4.539, 16.818], [8.33, 4.406, 18.558], [8.38, 5.886, 22.684], [10.131, 4.586, 22.312], [4.883, 2.002, 21.211], [4.883, 5.883, 22.68], [10.148, 5.55, 18.575], [8.514, 1.694, 18.962], [1.419, 3.103, 17.174], [8.438, 8.318, 17.597], [6.629, 9.835, 22.31], [6.633, 4.59, 22.311], [8.095, 2.839, 15.178], [6.646, 0.379, 18.603], [6.629, 8.362, 20.918], [10.254, 1.645, 16.96], [1.38, 2.0, 21.212], [1.394, 4.46, 18.765], [1.379, 8.691, 22.733], [8.378, 0.633, 22.687], [5.022, 8.193, 17.197], [10.203, 0.355, 18.579], [10.128, 9.837, 22.311], [3.132, 3.112, 20.926], [10.131, 3.112, 20.924], [8.378, 8.692, 22.73], [4.884, 3.442, 22.737], [1.573, 9.727, 18.32], [3.076, 7.316, 17.378], [4.779, 9.746, 18.635], [4.906, 4.447, 18.922], [4.877, 0.633, 22.682], [10.131, 8.362, 20.921], [3.13, 8.364, 20.92], [3.255, 1.728, 16.968], [8.38, 7.25, 21.205], [3.095, 5.699, 18.628], [8.446, 9.713, 19.016], [4.88, 7.251, 21.206], [3.132, 4.586, 22.313], [1.407, 1.751, 18.994], [1.381, 5.882, 22.681], [5.018, 2.986, 15.064], [6.648, 5.553, 18.695], [9.956, 6.919, 17.034], [10.222, 4.23, 16.866], [1.218, 8.082, 16.903], [1.8, 2.993, 15.104], [8.381, 3.443, 22.737], [4.891, 6.632, 15.724], [10.128, 5.834, 20.725], [5.054, 6.991, 18.978], [8.381, 2.0, 21.212], [4.842, 1.765, 19.078], [1.38, 3.44, 22.74], [3.123, 0.584, 20.726], [9.402, 4.574, 11.746], [3.131, 5.835, 20.726], [10.126, 0.584, 20.727], [3.148, 0.431, 18.622], [4.88, 8.691, 22.734], [6.628, 0.585, 20.726], [8.547, 2.876, 17.091], [6.778, 9.394, 17.123], [1.378, 0.632, 22.685], [6.632, 5.835, 20.723], [6.633, 3.113, 20.923], [3.129, 9.838, 22.311], [1.478, 6.777, 15.267], [10.182, 5.955, 15.262], [7.002, 6.854, 16.921], [2.942, 3.177, 11.685], [3.192, 4.379, 17.023], [6.71, 3.504, 14.23], [0.197, 0.216, 15.556], [1.229, 6.963, 19.009], [4.154, 9.447, 15.98], [6.96, 5.361, 14.46], [3.151, 5.939, 15.63], [1.315, 3.978, 13.55], [3.39, 2.097, 14.938], [6.512, 5.822, 11.863], [1.459, 7.083, 13.417], [9.962, 9.47, 16.95]]}, "structure_after_r2SCAN": {"cell_angstrom": [10.5, 10.5, 28.0], "elements": "O O O O O O O O O O Si O O Si O Si O Si Si Si O O Si O Si Si O O O O O O O O O Si Si Si Si O O O O Si Si Si Si O O O O O O Si O Si Si Si O Si Si O O O Si O O O O O O O Hf O O Hf O O O Hf Hf O Hf O Hf Hf Hf Hf O Hf O O Hf O O O Hf Hf Hf O O O O O O O O O O O O Hf Hf O Hf Hf O O O Hf O O Hf O O O O O Hf O O O O O O Hf O O Hf O O O O Hf O Li O O O Ga Li O O O Li Li Ga Ga Ga O", "tags": "0000001010011001100101110011100000010111111100110101001010111010101111111112112222111122112121221122222111122212112212111111212121221221221122221111111111111111", "positions_angstrom": [[5.554, 1.892, 6.236], [6.562, 4.452, 5.728], [10.26, 9.547, 7.674], [0.335, 1.472, 8.792], [4.855, 10.169, 7.601], [3.696, 0.195, 5.26], [10.36, 6.44, 13.224], [0.95, 10.071, 5.347], [3.696, 0.537, 13.84], [6.982, 8.707, 7.702], [5.445, 3.518, 6.53], [1.359, 8.699, 12.46], [4.634, 1.021, 11.389], [2.313, 3.588, 6.164], [0.058, 5.784, 7.939], [3.632, 7.016, 9.642], [7.05, 3.772, 12.135], [0.138, 5.9, 6.325], [1.889, 1.726, 8.396], [4.571, 7.933, 12.375], [4.656, 7.613, 8.506], [2.114, 7.032, 9.052], [3.418, 9.642, 14.573], [7.962, 3.652, 9.603], [2.177, 0.62, 5.72], [10.296, 10.442, 9.002], [9.115, 2.156, 11.447], [1.913, 0.759, 11.84], [7.21, 0.494, 11.748], [8.821, 9.131, 5.643], [3.919, 3.954, 6.072], [5.776, 3.847, 8.12], [0.394, 7.495, 5.975], [2.238, 0.575, 7.328], [6.264, 9.827, 5.46], [5.782, 10.367, 11.33], [7.304, 8.705, 6.088], [3.131, 1.598, 11.162], [0.818, 6.072, 9.348], [1.946, 9.562, 15.235], [8.856, 0.09, 9.738], [6.397, 5.651, 10.103], [3.743, 7.966, 10.97], [2.678, 4.733, 11.072], [7.601, 5.665, 6.17], [6.919, 4.729, 8.924], [8.744, 0.6, 11.276], [5.568, 9.199, 12.419], [7.612, 5.646, 7.793], [2.343, 5.51, 12.467], [9.173, 5.46, 5.724], [9.888, 10.363, 12.17], [2.057, 3.175, 7.711], [10.387, 9.056, 6.131], [0.812, 9.718, 10.043], [5.102, 0.3, 6.116], [8.389, 3.544, 11.153], [5.566, 8.991, 8.466], [1.385, 4.701, 10.073], [0.905, 9.959, 11.645], [6.648, 5.905, 15.475], [7.103, 7.134, 5.633], [3.581, 8.283, 13.639], [1.957, 2.213, 5.298], [9.566, 6.269, 11.818], [1.336, 4.87, 5.814], [5.851, 9.631, 9.907], [8.121, 6.932, 11.912], [3.82, 5.477, 10.194], [10.375, 6.771, 10.475], [2.94, 1.609, 9.58], [5.21, 6.508, 12.636], [5.304, 3.106, 17.094], [7.048, 1.951, 16.983], [8.75, 6.983, 18.806], [1.812, 7.289, 20.878], [6.668, 4.6, 16.494], [8.733, 4.445, 18.238], [8.812, 5.924, 22.354], [10.562, 4.624, 21.983], [5.314, 2.04, 20.881], [5.314, 5.921, 22.35], [10.549, 5.578, 18.27], [8.938, 1.741, 18.655], [1.827, 3.13, 16.884], [8.819, 8.365, 17.285], [7.06, 9.873, 21.98], [7.065, 4.628, 21.981], [8.491, 2.896, 14.896], [7.054, 0.417, 18.288], [7.06, 8.4, 20.588], [10.659, 1.671, 16.647], [1.811, 2.038, 20.882], [1.811, 4.508, 18.452], [1.811, 8.729, 22.403], [8.81, 0.671, 22.358], [5.409, 8.259, 16.909], [10.62, 0.383, 18.268], [10.56, 9.875, 21.981], [3.563, 3.15, 20.597], [10.562, 3.15, 20.595], [8.809, 8.73, 22.4], [5.315, 3.481, 22.408], [1.961, 9.761, 18.091], [3.48, 7.367, 17.102], [5.21, 9.774, 18.394], [5.327, 4.49, 18.617], [5.308, 0.671, 22.353], [10.562, 8.4, 20.591], [3.562, 8.402, 20.591], [3.661, 1.769, 16.684], [8.811, 7.288, 20.876], [3.52, 5.722, 18.296], [8.835, 9.758, 18.714], [5.311, 7.289, 20.876], [3.563, 4.624, 21.983], [1.832, 1.791, 18.676], [1.813, 5.92, 22.352], [5.392, 2.964, 14.83], [7.064, 5.601, 18.363], [10.322, 6.951, 16.77], [10.631, 4.27, 16.558], [1.585, 8.097, 16.668], [2.182, 2.99, 14.848], [8.813, 3.481, 22.408], [5.291, 6.73, 15.448], [10.559, 5.872, 20.396], [5.496, 7.041, 18.649], [8.812, 2.038, 20.883], [5.256, 1.796, 18.759], [1.811, 3.478, 22.411], [3.554, 0.623, 20.397], [9.449, 4.646, 11.626], [3.562, 5.873, 20.397], [10.558, 0.622, 20.398], [3.57, 0.434, 18.291], [5.312, 8.729, 22.404], [7.059, 0.623, 20.397], [8.971, 2.908, 16.794], [7.16, 9.443, 16.807], [1.809, 0.67, 22.355], [7.064, 5.873, 20.393], [7.065, 3.151, 20.594], [3.56, 9.876, 21.981], [1.802, 6.792, 15.076], [10.544, 5.881, 15.11], [7.452, 6.878, 16.572], [2.998, 3.191, 11.644], [3.609, 4.421, 16.704], [7.037, 3.464, 14.005], [0.452, 0.211, 15.245], [1.628, 7.001, 18.692], [4.431, 9.582, 15.839], [7.242, 5.362, 14.117], [3.546, 6.027, 15.264], [1.656, 3.836, 13.298], [3.765, 2.101, 14.688], [6.692, 5.82, 11.891], [1.601, 7.092, 13.248], [10.345, 9.505, 16.679]]}, "run_times": ["melt and quench of 2 cells with the learned potential PET-MAD, 64 runs (160 atoms): 3,092 to 6,317 s each on 4 vCPUs (AMD EPYC, Intel Xeon).", "r²SCAN relaxation, 128 runs (160 atoms): 94 to 675 s each on 16 vCPUs (AMD EPYC, Intel Xeon).", "HSE06 single point, 4 runs (160 atoms): 408 to 799 s each on 16 vCPUs (AMD EPYC, Intel Xeon)."]}